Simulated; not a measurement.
{"material": "amorphous Al₃O₃N", "defect": "C in place of O", "method": "These results are calculated by density functional theory, in the hybrid HSE06 unless a key names another functional. The film is modelled by 6 periodic cells, with no surface, which were chosen from 12 for a low energy and a wide gap. First the learned potential PET-MAD-S 1.6 quenched them from the melt at about 60 K/ps, with springs to keep hot anions from pairing. r²SCAN then aged each by keeping whichever of over 100 local disturbances lowered it, and r²SCAN+rVV10 relaxed it to zero stress. Plain r²SCAN then relaxed its atoms once more. Each site is a random O atom of a cell. The film only relaxes about the defect, and isn't melted or annealed with it, so an impurity that was there during growth may be bonded otherwise. Our plane-wave PAW DFT code relaxed each charge at fixed volume and spin, first in r²SCAN (500 eV) from distorted starts and from the neighbouring charges' structures, and then in HSE06 (450 eV) from the best of those, at the k-point (¼, ¼, ¼), with Γ too for the band edges. Spin–orbit coupling and zero-point motion are left out. Charged cells have Kumagai and Oba's correction, and vertical levels that of Gake et al., both in our own code, with the film's dielectric constants from perturbation theory in r²SCAN, at Γ in one to three of its cells.", "known_error": "In our tests, mostly on vacancies, H and main-group guests in oxides and nitrides, a site's thermodynamic level in HSE06 moved by 0.05 eV in VASP at the same structures (root mean square), by 0.2 in a cell four times as large, and by 0.2 with 60% more starts, which moved a mean of six sites by 0.1. Most hardly moved, and a few by 1 eV or more. Those starts moved HSE06's vertical levels by 0.4 eV, and formation energies in both HSE06 and r²SCAN by 0.2, apart from two sites in Si₃N₄. Where we compared them, HSE06's gaps of such cells lay from about 1.5 eV under measured ones (SiO₂ and AlN) to about 1 over (Nb₂O₅), so whether a level near an edge is in a real film's gap isn't settled.", "check_against_measurements": "We found no measured level of an identified defect in an amorphous nitride. In HSE06, eleven vertical levels in amorphous oxides were 0.9 eV from measured absorption, photoemission and detrapping energies (root mean square), which misses our bar of 0.6, though an absorption also has the attraction that these leave out. The error in a change was 1.2 eV, against 2.1 for predicting none. HSE06's thermodynamic levels in two silicate glasses failed against redox potentials in melts: under 80% of pairs were in order, and changes were worse than predicting none. A melt compensates each charge and these cells don't, and the errors follow the defect's charge, by about 1 eV for each unit.", "definitions": "A level is the Fermi level at which two relaxed charges are equal in energy, whatever barrier lies between them. A vertical level keeps the atoms of its first charge, and has no attraction between electron and hole. Each method's edges are its own highest filled and lowest empty levels of the same cell with nothing added. They can be tail states, and they and the film's own traps can lie on the miscoordinated atoms that a fast quench leaves. U is the level at which a charge gains an electron less that at which it loses one. It is given only at sites where every carrier is on or beside the defect, so its mean needn't be the difference of the mean levels. A carrier counts as spread if under about half of it lies in a sphere of 15 atoms' volume. So small a cell can't hold a shallow, hydrogen-like state. A state with no unpaired electron is spin-restricted. Each method has its own state of each charge, which is the lowest that it found, except that one with a spread carrier has to be 0.7 eV lower to count, and one with a carrier trapped elsewhere 0.5 eV. Charges that weren't tried can be lower, as the film itself can trap further carriers. A bond is any contact within 0.45 Å of the covalent radii's sum that no third atom bridges at over 80°. Formation energies have the Fermi level at the method's own valence edge, and exchange atoms with graphite and O₂ molecules. They leave out what the glass itself gained, where undoing the defect shows a gain. An atom's spin or share is that in its Voronoi cell.", "charges_tried": ["+2", "+1", "0", "−1", "−2"], "site": "5 of 6", "place_angstrom": [4.84, 2.6, 3.97], "bonds_of_the_O_that_was_there_in_r2scan": "Al at 1.78, Al at 1.82, Al at 1.86 Å", "the_host_cells_atoms_by_number_of_bonds_in_r2scan": {"Al": {"4": 36, "5": 11, "6": 1}, "N": {"3": 1, "4": 15}, "O": {"2": 4, "3": 42, "4": 2}}, "structure_before_relaxing_made_from_the_r2scan_host": {"lattice_angstrom": [[10.747, 0.063, -0.013], [0.063, 10.607, -0.083], [-0.013, -0.084, 10.771]], "positions_angstrom": {"Al1": [4.97, 9.15, 8.51], "Al2": [7.06, 2.81, 0.68], "Al3": [4.66, 8.44, 1.82], "Al4": [0.0, 4.82, 3.97], "Al5": [1.04, 0.52, 3.96], "Al6": [10.38, 3.43, 6.96], "Al7": [1.44, 8.41, 1.84], "Al8": [4.09, 1.99, 5.47], "Al9": [0.85, 1.63, 9.69], "Al10": [5.42, 4.84, 6.06], "Al11": [10.29, 10.41, 0.1], "Al12": [6.52, 3.32, 3.67], "Al13": [8.09, 8.86, 5.52], "Al14": [4.03, 7.39, 6.82], "Al15": [5.73, 10.06, 4.16], "Al16": [8.5, 2.11, 8.92], "Al17": [7.48, 10.3, 1.66], "Al18": [2.21, 3.86, 5.64], "Al19": [1.38, 2.98, 1.75], "Al20": [2.85, 3.93, 10.62], "Al21": [6.45, 6.98, 9.17], "Al22": [5.55, 5.58, 1.44], "Al23": [3.93, 1.57, 8.52], "Al24": [3.11, 9.58, 5.5], "Al25": [1.36, 7.62, 8.22], "Al26": [2.93, 4.55, 7.99], "Al27": [8.13, 5.8, 4.82], "Al28": [8.09, 5.38, 10.43], "Al29": [6.74, 0.98, 6.61], "Al30": [8.04, 4.92, 7.69], "Al31": [2.77, 5.56, 2.85], "Al32": [5.24, 0.34, 0.28], "Al33": [8.39, 7.1, 2.32], "Al34": [9.85, 7.68, 10.35], "Al35": [8.19, 9.63, 8.49], "Al36": [1.31, 1.1, 6.67], "Al37": [2.24, 10.04, 9.14], "Al38": [3.59, 6.93, 9.96], "Al39": [9.07, 2.25, 4.69], "Al40": [5.78, 6.73, 4.04], "Al41": [5.72, 4.04, 9.25], "Al42": [9.47, 7.08, 7.56], "Al43": [1.74, 6.68, 5.58], "Al44": [10.71, 9.27, 6.23], "Al45": [2.51, 0.35, 1.35], "Al46": [9.08, 4.17, 2.27], "Al47": [4.35, 2.81, 2.24], "Al48": [9.7, 10.02, 3.06], "N49": [9.24, 5.75, 3.33], "N50": [5.91, 3.66, 1.81], "N51": [2.95, 3.99, 1.75], "N52": [4.0, 3.32, 9.25], "N53": [6.61, 4.83, 4.68], "N54": [4.24, -0.02, 9.52], "N55": [9.12, 3.63, 8.21], "N56": [8.16, 6.39, 8.83], "N57": [1.42, 10.25, 5.49], "N58": [4.75, 7.25, 8.58], "N59": [3.85, 3.96, 6.37], "N60": [9.0, 8.8, 7.11], "N61": [6.22, 5.45, 10.39], "N62": [1.72, 5.2, 4.48], "N63": [1.32, 0.25, -0.03], "N64": [2.1, 1.23, 8.31], "O65": [7.52, 2.08, 5.53], "O66": [9.13, 9.28, 9.92], "O67": [1.01, 9.34, 7.9], "O68": [10.09, 1.07, 3.94], "O69": [2.93, 7.86, 5.21], "O70": [4.04, 9.2, 6.99], "O71": [0.74, 9.66, 2.88], "O72": [10.42, 1.7, 6.7], "O73": [3.06, 9.29, 1.68], "O74": [5.86, 9.45, 1.0], "O75": [5.13, 6.57, 5.79], "O76": [7.7, 0.71, 8.09], "O77": [1.78, 1.45, 2.58], "O78": [8.43, 8.83, 2.4], "O79": [6.71, 9.99, 5.69], "O80": [4.35, 7.02, 0.79], "O81": [6.93, 2.8, 9.66], "O82": [8.91, 5.81, 6.4], "O83": [6.84, 1.05, 0.6], "O84": [5.02, 1.48, 6.99], "O85": [0.05, 3.76, 2.51], "O86": [1.3, 4.02, 7.21], "O87": [2.51, 6.42, 7.27], "O88": [9.2, 0.27, 1.57], "O89": [2.66, 5.43, 9.67], "O90": [10.09, 3.72, 5.17], "O91": [0.35, 7.38, 6.38], "O92": [10.68, 6.99, 8.93], "O93": [6.71, 6.59, 2.32], "O94": [8.23, 2.95, 3.2], "O95": [8.49, 3.98, 0.65], "O96": [4.47, 5.87, 3.07], "O97": [2.22, 2.11, 5.33], "O98": [6.73, 0.32, 3.23], "O99": [5.18, 8.48, 3.53], "O100": [2.46, 8.22, 9.53], "O101": [0.21, 8.56, 0.61], "O102": [9.58, 9.32, 4.72], "O103": [6.29, 4.57, 7.62], "O104": [1.75, 6.79, 2.25], "O105": [9.85, 1.3, 9.79], "O106": [1.32, 3.09, -0.06], "O107": [6.67, 8.85, 8.88], "O108": [7.43, 7.43, 4.73], "O109": [4.07, 1.28, 1.29], "O110": [8.97, 6.67, 0.65], "O111": [4.11, 0.18, 4.8], "C112": [4.84, 2.6, 3.97]}}, "gap_in_hse06_ev": 4.52, "gap_in_r2scan_ev": 3.7, "levels": [{"charges": "+2/+1", "above_valence_edge_in_hse06_ev": 1.87, "below_conduction_edge_in_hse06_ev": 2.66, "above_valence_edge_in_r2scan_ev": 1.21}, {"charges": "+1/0", "above_valence_edge_in_hse06_ev": 1.97, "below_conduction_edge_in_hse06_ev": 2.55, "above_valence_edge_in_r2scan_ev": 1.38}, {"charges": "0/−1", "above_valence_edge_in_hse06_ev": 2.24, "below_conduction_edge_in_hse06_ev": 2.28, "above_valence_edge_in_r2scan_ev": 1.5}, {"charges": "−1/−2", "above_valence_edge_in_hse06_ev": 2.94, "below_conduction_edge_in_hse06_ev": 1.58, "above_valence_edge_in_r2scan_ev": 2.37}], "vertical_levels": [{"from_charge": "+2", "to_charge": "+1", "above_valence_edge_in_hse06_ev": 3.44, "below_conduction_edge_in_hse06_ev": 1.08}, {"from_charge": "+1", "to_charge": "+2", "above_valence_edge_in_hse06_ev": 0.06, "below_conduction_edge_in_hse06_ev": 4.46}, {"from_charge": "+1", "to_charge": "0", "above_valence_edge_in_hse06_ev": 3.22, "below_conduction_edge_in_hse06_ev": 1.3}, {"from_charge": "0", "to_charge": "+1", "above_valence_edge_in_hse06_ev": 0.64, "below_conduction_edge_in_hse06_ev": 3.88}, {"from_charge": "−1", "to_charge": "0", "above_valence_edge_in_hse06_ev": 0.86, "below_conduction_edge_in_hse06_ev": 3.66}, {"from_charge": "−1", "to_charge": "−2", "above_valence_edge_in_hse06_ev": 4.98, "below_conduction_edge_in_hse06_ev": -0.46, "notes_on_hse06": ["Here it lies within the conduction band."]}, {"from_charge": "−2", "to_charge": "−1", "above_valence_edge_in_hse06_ev": 1.18, "below_conduction_edge_in_hse06_ev": 3.34}], "u_by_charge_in_hse06_ev": {"+1": 0.1, "0": 0.27, "−1": 0.7}, "states_in_hse06": [{"charge": "+2", "unpaired_electrons": 0, "carriers": "on or beside the defect", "lowest_of_the_charges_tried_at_fermi_levels": "below 1.87 eV", "formation_energy_in_r2scan_ev": 6.02, "correction_included_in_hse06_ev": 0.79, "bonds_of_the_added_C": "N at 1.33, Al at 1.93, Al at 2.16 Å", "new_bonds_between_anions": ["N53–C112 at 1.33 Å"], "other_minima": [{"uncorrected_energy_over_this_in_hse06_ev": 0.23, "unpaired_electrons": 0}], "unpaired_electrons_tried_in_either_method": [0, 2], "starts": {"HSE06": 2, "r²SCAN": 24}, "largest_force_ev_per_angstrom": 0.058, "relaxed_positions_of_atoms_that_moved_over_0.15_angstrom": {"Al2": [7.2, 2.81, 0.82], "Al5": [1.07, 0.39, 3.85], "Al8": [4.27, 2.29, 5.67], "Al10": [5.36, 4.92, 6.31], "Al12": [7.14, 2.0, 3.73], "Al27": [8.01, 5.58, 4.83], "Al28": [8.05, 5.51, 10.52], "Al36": [1.49, 1.14, 6.63], "Al39": [9.6, 1.93, 5.22], "Al40": [5.63, 6.9, 4.0], "Al41": [5.72, 4.04, 9.49], "Al47": [4.31, 2.9, 1.81], "N49": [9.13, 5.6, 3.37], "N50": [5.76, 3.75, 1.44], "N53": [6.48, 4.34, 4.96], "N59": [3.82, 4.06, 6.53], "N61": [6.22, 5.61, 10.41], "O65": [7.86, 1.69, 5.4], "O78": [8.29, 8.82, 2.56], "O82": [8.79, 5.71, 6.42], "O84": [5.16, 1.54, 7.08], "O88": [9.2, 0.12, 1.57], "O94": [8.13, 2.71, 2.52], "O95": [8.57, 4.12, 0.56], "O97": [2.4, 2.21, 5.42], "O103": [6.27, 4.64, 7.8], "O108": [7.36, 7.26, 4.76], "O110": [8.92, 6.79, 0.74], "O111": [4.2, 0.33, 4.81], "C112": [5.9, 3.21, 4.58]}}, {"charge": "+1", "unpaired_electrons": 1, "carriers": "on or beside the defect", "lowest_of_the_charges_tried_at_fermi_levels": "above 1.87 eV and below 1.97 eV", "formation_energy_in_r2scan_ev": 7.22, "correction_included_in_hse06_ev": 0.24, "bonds_of_the_added_C": "N at 1.47, Al at 1.94, Al at 2.07, Al at 2.22 Å", "new_bonds_between_anions": ["N53–C112 at 1.47 Å"], "atoms_with_most_spin": [{"atom": "N53", "spin": 0.4, "from_the_added_atom_angstrom": 1.5, "bonds": "C at 1.47, Al at 1.88, Al at 2.05 Å"}, {"atom": "C112", "spin": 0.33}], "unpaired_electrons_tried_in_either_method": [1, 3], "starts": {"HSE06": 2, "r²SCAN": 27}, "largest_force_ev_per_angstrom": 0.006, "relaxed_positions_of_atoms_that_moved_over_0.15_angstrom": {"Al2": [7.15, 2.87, 0.79], "Al5": [1.02, 0.39, 3.88], "Al8": [4.2, 2.21, 5.58], "Al10": [5.35, 4.81, 6.26], "Al12": [7.0, 2.09, 3.76], "Al20": [2.95, 3.91, 10.76], "Al22": [5.5, 5.7, 1.32], "Al26": [2.96, 4.46, 8.15], "Al27": [7.89, 5.54, 4.75], "Al28": [8.07, 5.54, 10.47], "Al39": [9.54, 1.95, 5.22], "Al40": [5.6, 6.88, 3.98], "Al41": [5.71, 4.02, 9.65], "Al47": [4.5, 3.02, 2.24], "N49": [9.1, 5.6, 3.35], "N50": [5.58, 3.83, 1.05], "N51": [2.9, 3.97, 1.9], "N53": [6.29, 4.26, 4.74], "N59": [3.79, 3.99, 6.53], "N61": [6.25, 5.71, 10.35], "O65": [7.79, 1.81, 5.39], "O78": [8.27, 8.83, 2.52], "O82": [8.68, 5.69, 6.34], "O91": [0.24, 7.31, 6.24], "O94": [7.97, 2.81, 2.53], "O95": [8.54, 4.15, 0.55], "O103": [6.25, 4.6, 7.77], "O108": [7.31, 7.26, 4.73], "O110": [8.93, 6.82, 0.7], "C112": [5.45, 3.15, 4.24]}}, {"charge": "0", "unpaired_electrons": 0, "carriers": "on or beside the defect", "lowest_of_the_charges_tried_at_fermi_levels": "above 1.97 eV and below 2.24 eV", "formation_energy_in_r2scan_ev": 8.6, "bonds_of_the_added_C": "N at 1.70, Al at 1.89, Al at 2.00, Al at 2.06 Å", "new_bonds_between_anions": ["N53–C112 at 1.70 Å"], "other_minima": [{"uncorrected_energy_over_this_in_hse06_ev": 0.14, "unpaired_electrons": 0}, {"uncorrected_energy_over_this_in_hse06_ev": 0.47, "unpaired_electrons": 2, "carriers": "some trapped elsewhere in the film"}], "unpaired_electrons_tried_in_either_method": [0, 2], "starts": {"HSE06": 3, "r²SCAN": 34}, "largest_force_ev_per_angstrom": 0.009, "relaxed_positions_of_atoms_that_moved_over_0.15_angstrom": {"Al2": [7.1, 2.88, 0.81], "Al8": [4.24, 2.22, 5.55], "Al12": [6.95, 2.12, 3.82], "Al13": [8.07, 8.7, 5.49], "Al20": [3.0, 3.88, 10.77], "Al22": [5.48, 5.71, 1.3], "Al26": [2.99, 4.44, 8.14], "Al27": [7.9, 5.5, 4.77], "Al28": [8.05, 5.55, 10.48], "Al39": [9.54, 1.96, 5.23], "Al41": [5.71, 4.02, 9.63], "Al47": [4.48, 3.09, 2.32], "N49": [9.11, 5.6, 3.36], "N50": [5.51, 3.83, 1.02], "N51": [2.87, 4.0, 1.89], "N53": [6.34, 4.43, 4.67], "N59": [3.82, 4.01, 6.52], "N61": [6.24, 5.71, 10.33], "O65": [7.8, 1.81, 5.43], "O78": [8.28, 8.83, 2.52], "O82": [8.73, 5.69, 6.36], "O91": [0.25, 7.32, 6.26], "O94": [7.93, 2.8, 2.54], "O95": [8.51, 4.16, 0.56], "O97": [2.33, 2.17, 5.42], "O103": [6.25, 4.61, 7.76], "O108": [7.35, 7.25, 4.72], "O110": [8.93, 6.82, 0.71], "C112": [5.39, 3.12, 4.17]}}, {"charge": "−1", "unpaired_electrons": 1, "carriers": "on or beside the defect", "lowest_of_the_charges_tried_at_fermi_levels": "above 2.24 eV and below 2.94 eV", "formation_energy_in_r2scan_ev": 10.11, "correction_included_in_hse06_ev": 0.18, "bonds_of_the_added_C": "Al at 1.86, Al at 1.90, Al at 1.91 Å", "atoms_with_most_spin": [{"atom": "C112", "spin": 0.78}], "unpaired_electrons_tried_in_either_method": [1], "starts": {"HSE06": 2, "r²SCAN": 25}, "largest_force_ev_per_angstrom": 0.027, "relaxed_positions_of_atoms_that_moved_over_0.15_angstrom": {"Al2": [7.09, 2.86, 0.89], "Al6": [10.46, 3.54, 7.02], "Al8": [4.1, 1.75, 5.36], "Al10": [5.52, 4.89, 6.23], "Al12": [6.76, 3.05, 4.14], "Al18": [2.37, 3.88, 5.7], "Al28": [8.07, 5.52, 10.51], "Al39": [9.42, 2.01, 5.19], "Al41": [5.7, 4.02, 9.71], "Al47": [4.34, 2.92, 2.13], "N50": [5.49, 3.8, 1.0], "N53": [6.73, 4.74, 4.86], "N59": [3.89, 4.22, 6.51], "N61": [6.25, 5.72, 10.39], "O65": [7.67, 2.01, 5.47], "O85": [-0.05, 3.65, 2.55], "O91": [0.27, 7.37, 6.24], "O93": [6.75, 6.45, 2.38], "O94": [7.8, 2.99, 2.69], "O95": [8.51, 4.13, 0.61], "O97": [2.32, 2.11, 5.49], "O98": [6.84, 0.19, 3.32], "O103": [6.33, 4.67, 7.82], "O111": [4.09, 0.01, 4.76]}}, {"charge": "−2", "unpaired_electrons": 0, "lowest_of_the_charges_tried_at_fermi_levels": "above 2.94 eV", "formation_energy_in_r2scan_ev": 12.48, "correction_included_in_hse06_ev": 0.78, "bonds_of_the_added_C": "Al at 1.85, Al at 1.92, Al at 1.95, Al at 2.01 Å", "unpaired_electrons_tried_in_either_method": [0], "starts": {"HSE06": 1, "r²SCAN": 10}, "largest_force_ev_per_angstrom": 0.026, "relaxed_positions_of_atoms_that_moved_over_0.15_angstrom": {"Al4": [0.1, 4.68, 4.0], "Al8": [4.16, 1.57, 5.36], "Al10": [5.57, 5.06, 6.09], "Al12": [6.37, 3.52, 3.66], "Al14": [4.02, 7.11, 6.79], "Al15": [5.84, 9.93, 4.17], "Al18": [3.11, 3.88, 5.19], "Al24": [3.09, 9.37, 5.51], "Al25": [1.38, 7.73, 8.43], "Al26": [2.73, 4.77, 7.98], "Al43": [1.72, 6.49, 5.69], "N53": [6.7, 5.0, 4.66], "N59": [3.83, 4.93, 6.52], "N62": [1.82, 5.08, 4.43], "O65": [7.64, 2.02, 5.7], "O69": [2.93, 7.65, 5.21], "O70": [3.95, 9.05, 7.01], "O75": [5.47, 6.87, 5.82], "O86": [1.22, 4.12, 7.44], "O87": [2.31, 6.62, 7.45], "O91": [0.25, 7.35, 6.2], "O97": [2.51, 2.2, 5.74], "O98": [6.88, 0.18, 3.29], "O100": [2.52, 8.28, 9.68], "O108": [7.67, 7.5, 4.54], "O111": [4.15, -0.11, 4.76], "C112": [4.59, 2.94, 4.19]}}]}